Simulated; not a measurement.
{"formula": "Sr2GdNbO6", "space_group": "P2_1/c", "property": "magnetic ground state among collinear orders", "method": {"name": "r²SCAN", "program": "dft", "known_error": "On compounds whose moments are Gd's in our tests, it told rightly whether a magnet has a net moment or is an antiferromagnet in 74 of 88, and gave a net moment to 14 of the 68 antiferromagnets. Its competing phases and elements may have used one too. Put on one zero, their energies agreed within 0.13 meV per atom in nine of ten, but about one magnetic run in fifty ended in another state."}, "notes": ["The moments are spins alone, and a site's is that within a sphere whose radius is about 0.4 of its atom's shortest bond.", "In a wide-gap oxide of Ti, V, Nb, Ta, Mo or W, the gap in r²SCAN is typically 0 to 15% below the measured edge of absorption, by our tests."], "caution": "Some of these results are doubtful; see the notes after them.", "values": {"magnetic_order": "ferromagnetic", "kind_of_order_is_decided_in_this_method": false, "net_moment_μB_per_formula_unit": 7.0, "magnetisation_T": 0.57, "site_moments_μB": {"Gd": 6.84}}, "structure": {"cell": {"a": 5.83, "b": 5.935, "c": 10.116, "beta": 124.95}, "sites": [["Sr", "4e", 0.2592, 0.0407, 0.7494], ["Gd", "2a", 0, 0, 0], ["Nb", "2d", 0.5, 0, 0.5], ["O", "4e", 0.1809, 0.0283, 0.2678], ["O", "4e", 0.2696, 0.6927, 0.0438], ["O", "4e", 0.3593, 0.2255, 0.0488]], "relaxed_in": "r²SCAN", "starting_structure": "a calculated one from the Open Quantum Materials Database"}, "ground_state": {"method": "r²SCAN", "program": "dft", "energy_above_hull_meV_per_atom": 0}, "notes_on_the_results": {"notes": ["The lowest orders that were compared lie within 1 meV per magnetic atom of each other, so in this method the crystal would order only below about 10 K, if at all, unless other pairs of spins couple more strongly.", "Learned potentials relaxed some other structures of this formula and put them higher, and DFT didn't calculate them, so one may still be lower.", "The magnetic order is undecided, since the lowest states are too close to rank with confidence. One of them has opposed spins and no net moment, and the values are for another.", "This is the lowest state found from eight collinear starts. The gap depends on the order: in r²SCAN and on the same k-points, another state, with opposed spins and no net moment, has a gap that is 0.17 eV wider."]}}